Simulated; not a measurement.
{"formula": "KY(CN2)2", "space_group": "Pbcn", "property": "spin–orbit splittings at the band edges", "method": {"name": "r²SCAN with spin–orbit coupling", "program": "dft", "known_error": "In our tests on 11 semiconductors with no atom heavier than tellurium, r²SCAN's split-off energies were typically 5% under the measured ones (in Carrier and Wei, arXiv:cond-mat/0403409), while its gaps are usually too narrow, and its spin splittings have had only one test against measurement (Sakano et al., arXiv:1205.3005)."}, "notes": ["The bands, and so the gap, were made self-consistent with spin–orbit coupling, with no atom moved.", "The crystal has an inversion, which with time reversal keeps every level twofold, so no band's spins are split.", "Coordinates of k are in the reciprocal axes of the conventional cell.", "The remaining notes are on the crystal's structure and ground state.", "The gap in r²SCAN is typically 20 to 30% too narrow, by our tests."], "structure": {"cell": {"a": 9.816, "b": 8.108, "c": 6.503}, "sites": [["K", "4c", 0, 0.1172, 0.25], ["Y", "4c", 0, 0.6151, 0.25], ["C", "8d", 0.2415, 0.366, 0.0968], ["N", "8d", 0.1229, 0.4099, 0.0623], ["N", "8d", 0.1421, 0.1762, 0.6305]], "relaxed_in": "r²SCAN", "starting_structure": "a guess, made by putting other elements into another crystal's structure, and relaxing or resizing it with learned potentials"}, "values": {"r²SCAN_gap_without_the_coupling_eV": 4.31, "r²SCAN_gap_with_the_coupling_eV": 4.31, "valence_top_at": "near k = (0, 0, 0.25)", "conduction_bottom_at": "Γ", "valence_spin_splitting_meV": 0, "valence_spin_splitting_coefficient_α_eV_Å": 0, "conduction_spin_splitting_meV": 0, "conduction_spin_splitting_coefficient_α_eV_Å": 0}, "ground_state": {"method": "r²SCAN", "program": "dft", "energy_above_hull_meV_per_atom": 0, "magnetic_order": "none"}, "notes_on_the_results": {"notes": ["Without the coupling, neither edge is a threefold level that lies clear of the other bands, so no split-off energy is given."]}, "run_times": {"this_property": ["r²SCAN+SOC single point with band energies (32 atoms, 24 k-points, with a search for the band edges over many further k-points): 15 s on 16 vCPUs (AMD EPYC)."]}}